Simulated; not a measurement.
{"formula": "Mg30MnAlO32", "space_group": "P4/mmm", "property": "orbital make-up of the electronic states", "method": {"name": "r²SCAN+U (U = 1.7 eV on Mn), with Löwdin's projections of the states", "program": "our DFT code", "known_error": "In our tests on eleven compounds of Cr to Ni, VASP's U, which acts on other orbitals than our DFT code's, gave the d states 1 to 9 points more of the valence edge, in one made the lowest empty state another band's, and moved the d states' centre up by up to 0.4 eV and the anion's p down by up to 0.6 in the five where those were compared, while another choice of orbitals often changes a share by 10 to 60% of itself."}, "notes": ["Our DFT code projects the states on free atoms' orbitals, made orthogonal by Löwdin's method, and our own script averages over energy, so counts and shares are approximate.", "A shell's centre is the mean energy of the middle 80% of its filled states, over all its element's atoms, and its marks are the means around their 10% and 90% points. Its count includes its share of the bonds, so a formally empty shell has one too.", "What a shell has below the lowest energy that is counted, as in the 2s bands of N, O and F, is left out, so its count can be short.", "Energies are from the Fermi level, and states are counted down to −12 eV. A shell may have gaps between its marks, so its centre is a mean and needn't be a level. Weight in a distant band can pull a mark far out, and the centre too.", "The U lowers the filled states of the shell that it acts on and raises the empty ones, so these figures depend on its size.", "Densities of states are of both spins, and are converged to about 5%, except beside narrow peaks and in dips. Those at the Fermi level are averaged over about 0.1 eV, so beside a steep edge they take in its tail.", "The rest of the states lies in shells that aren't named, such as most elements' outer s, or in no orbital, as between the atoms. Most metals' empty p shells aren't projected on, so their neighbours' counts and shares take in part of that weight.", "The remaining notes are on the crystal's structure and ground state.", "r²SCAN+U can choose the wrong magnetic order, or give one to a crystal that really has none."], "caution": "Some of these results are doubtful; see the notes after them.", "structure": {"cell": {"a": 8.409, "c": 8.436}, "sites": [["Mg", "1a", 0, 0, 0], ["Mg", "1b", 0, 0, 0.5], ["Mg", "2e", 0, 0.5, 0.5], ["Mg", "2f", 0, 0.5, 0], ["Mg", "4j", 0.2506, 0.2506, 0], ["Mg", "4k", 0.2499, 0.2499, 0.5], ["Mg", "8s", 0.2503, 0, 0.2492], ["Mg", "8t", 0.2513, 0.5, 0.2473], ["Mn", "1c", 0.5, 0.5, 0], ["Al", "1d", 0.5, 0.5, 0.5], ["O", "2g", 0, 0, 0.2515], ["O", "2h", 0.5, 0.5, 0.2817], ["O", "4i", 0, 0.5, 0.2544], ["O", "4l", 0.2485, 0, 0], ["O", "4m", 0.2514, 0, 0.5], ["O", "4n", 0.238, 0.5, 0], ["O", "4o", 0.2606, 0.5, 0.5], ["O", "8r", 0.2504, 0.2504, 0.2505]], "relaxed_in": "r²SCAN+U (U = 1.7 eV on Mn)", "starting_structure": "a calculated one from the Materials Project"}, "values": {"filled_shells": {"Mn 3d": {"electrons_per_atom": 5.9, "centre_eV": -2.47, "lower_mark_eV": -6.1, "upper_mark_eV": -0.3}, "Al 3p": {"electrons_per_atom": 0.7, "centre_eV": -9.19, "lower_mark_eV": -9.8, "upper_mark_eV": -7.4}, "O 2p": {"electrons_per_atom": 5.5, "centre_eV": -7.4, "lower_mark_eV": -9.4, "upper_mark_eV": -6.1}}, "states_at_the_fermi_level_per_eV_per_atom": 0.022, "mean_states_per_eV_per_atom_in_ranges_from_the_fermi_level": {"−1.5 to 0 eV": 0.01, "−0.3 to 0 eV": 0.052, "0 to 0.3 eV": 0.005, "0 to 1.5 eV": 0.019}, "shares_at_the_fermi_level_percent": {"Mn 3d": 86, "O 2p": 5, "the rest": 8}, "states_at_the_fermi_level_per_eV_per_atom_of_its_element": {"Mn 3d": 1.24, "Al 3p": 0.003, "O 2p": 0.002}}, "ground_state": {"method": "r²SCAN+U", "program": "our DFT code", "energy_above_hull_meV_per_atom": 54, "magnetic_order": "ferromagnetic", "kind_of_order_is_decided_in_this_method": false}, "notes_on_the_results": {"notes": ["Averaged over about 0.1 eV, the curve that gives the ranges' means has 0.083 at its own Fermi level, so the figures at the Fermi level depend much on how the states are smeared and sampled.", "Within 1.5 eV of the Fermi level the density of states, per eV and atom and averaged over about 0.1 eV, is highest (0.08) at the Fermi level. It stays above half of that from −0.13 to +0.08 eV. Unaveraged, it is under 0.002, as in a gap or a very light band, from about −1.61 to −0.06 eV.", "The remaining notes are on the crystal's structure and ground state.", "The lowest calculated mixture of competing phases rests on the fitted energy of Mn, with which that metal's compounds are usually off by 0.1 eV for each of its atoms, and seldom by over 0.3. Alloys and other metal-rich compounds of Mn are left out in r²SCAN+U, and one of them might lower the mixture.", "The magnetic order is undecided, since the lowest states are too close to rank with confidence. The spins lie 8.4 Å or more apart and hardly couple, so they would be paramagnetic at all but the lowest temperatures.", "The electrons with a U may settle in several states, and this is the lowest that a search found in this cell.", "The ground state's Fermi level lies less than 0.1 eV above a gap of about 1.6 eV, with 1 electron between them for every 64 atoms. A functional without exact exchange, or a high symmetry, can spread out a carrier that the real crystal traps.", "The crystal comes out as a metal with its U, which suits insulators: a U favours moments, and an order of charges or orbitals that would open a gap can be missed."]}, "run_times": {"this_property": ["Our DFT code, r²SCAN+U single point with density of states (64 atoms, 5×5×5 k-mesh, 8×8×8 k-mesh for the density of states, spin-polarised): 4.8 min on 16 vCPUs (AMD EPYC)."]}}